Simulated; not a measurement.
{"formula": "C30H40S2", "space_group": "P-1", "property": "electric field gradients and quadrupole couplings", "method": {"name": "r²SCAN+rVV10", "program": "dft", "known_error": "In our tests on 74 crystals, 83 quadrupole couplings of various elements lay typically 10% from the measured ones, and within 25% four times in five, though small ones can be far off."}, "notes": ["The gradients are for atoms at rest. Vzz is the tensor's principal value of largest size. A coupling is the size of eQVzz/h, for the isotope's tabulated quadrupole moment Q (Stone, IAEA, INDC(NDS)-0833, 2021). A site's number counts its element's sites in the structure's order.", "Our tests had no ²H. Where water or a CH₃, NH₃ or NH₄ group turns, a measured coupling is an average, and can be far smaller.", "The remaining notes are on the crystal's structure and ground state.", "In a crystal of molecules, the gap in r²SCAN+rVV10 was typically 35 to 45% narrower than by G₀W₀ in our tests."], "caution": "Some of these results are doubtful; see the notes after them.", "values": {"sites": {"C1": {"Vzz_1e21_V_per_m2": 1.56, "asymmetry": 0.19}, "C2": {"Vzz_1e21_V_per_m2": 2.09, "asymmetry": 0.24}, "C3": {"Vzz_1e21_V_per_m2": 2.12, "asymmetry": 0.27}, "C4": {"Vzz_1e21_V_per_m2": -2.25, "asymmetry": 0.19}, "C5": {"Vzz_1e21_V_per_m2": -2.51, "asymmetry": 0.05}, "C6": {"Vzz_1e21_V_per_m2": 0.57, "asymmetry": 0.84}, "C7": {"Vzz_1e21_V_per_m2": -0.31, "asymmetry": 0.1}, "C8": {"Vzz_1e21_V_per_m2": 2.63, "asymmetry": 0.31}, "C9": {"Vzz_1e21_V_per_m2": -0.31, "asymmetry": 0.4}, "C10": {"Vzz_1e21_V_per_m2": 2.29, "asymmetry": 0.37}, "C11": {"Vzz_1e21_V_per_m2": 0.34, "asymmetry": 0.11}, "C12": {"Vzz_1e21_V_per_m2": 0.84, "asymmetry": 0.31}, "C13": {"Vzz_1e21_V_per_m2": -0.41, "asymmetry": 0.64}, "C14": {"Vzz_1e21_V_per_m2": -0.36, "asymmetry": 0.26}, "C15": {"Vzz_1e21_V_per_m2": -0.44, "asymmetry": 0.66}, "H1": {"Vzz_1e21_V_per_m2": 2.73, "asymmetry": 0.03, "isotope": "2H", "quadrupole_coupling_size_MHz": 0.189, "highest_NQR_line_MHz": 0.143}, "H2": {"Vzz_1e21_V_per_m2": 2.71, "asymmetry": 0.02, "isotope": "2H", "quadrupole_coupling_size_MHz": 0.188, "highest_NQR_line_MHz": 0.142}, "H3": {"Vzz_1e21_V_per_m2": 2.71, "asymmetry": 0.03, "isotope": "2H", "quadrupole_coupling_size_MHz": 0.188, "highest_NQR_line_MHz": 0.142}, "H4": {"Vzz_1e21_V_per_m2": 2.8, "asymmetry": 0.02, "isotope": "2H", "quadrupole_coupling_size_MHz": 0.193, "highest_NQR_line_MHz": 0.146}, "H5": {"Vzz_1e21_V_per_m2": 2.93, "asymmetry": 0.07, "isotope": "2H", "quadrupole_coupling_size_MHz": 0.202, "highest_NQR_line_MHz": 0.156}, "H6": {"Vzz_1e21_V_per_m2": 2.74, "asymmetry": 0.02, "isotope": "2H", "quadrupole_coupling_size_MHz": 0.189, "highest_NQR_line_MHz": 0.143}, "H7": {"Vzz_1e21_V_per_m2": 2.72, "asymmetry": 0.03, "isotope": "2H", "quadrupole_coupling_size_MHz": 0.188, "highest_NQR_line_MHz": 0.142}, "H8": {"Vzz_1e21_V_per_m2": 2.71, "asymmetry": 0.03, "isotope": "2H", "quadrupole_coupling_size_MHz": 0.188, "highest_NQR_line_MHz": 0.142}, "H9": {"Vzz_1e21_V_per_m2": 2.64, "asymmetry": 0.04, "isotope": "2H", "quadrupole_coupling_size_MHz": 0.182, "highest_NQR_line_MHz": 0.138}, "H10": {"Vzz_1e21_V_per_m2": 2.81, "asymmetry": 0.03, "isotope": "2H", "quadrupole_coupling_size_MHz": 0.194, "highest_NQR_line_MHz": 0.147}, "H11": {"Vzz_1e21_V_per_m2": 2.68, "asymmetry": 0.03, "isotope": "2H", "quadrupole_coupling_size_MHz": 0.185, "highest_NQR_line_MHz": 0.14}, "H12": {"Vzz_1e21_V_per_m2": 2.69, "asymmetry": 0.02, "isotope": "2H", "quadrupole_coupling_size_MHz": 0.186, "highest_NQR_line_MHz": 0.14}, "H13": {"Vzz_1e21_V_per_m2": 2.88, "asymmetry": 0.06, "isotope": "2H", "quadrupole_coupling_size_MHz": 0.199, "highest_NQR_line_MHz": 0.152}, "H14": {"Vzz_1e21_V_per_m2": 2.69, "asymmetry": 0.02, "isotope": "2H", "quadrupole_coupling_size_MHz": 0.186, "highest_NQR_line_MHz": 0.14}, "H15": {"Vzz_1e21_V_per_m2": 2.8, "asymmetry": 0.02, "isotope": "2H", "quadrupole_coupling_size_MHz": 0.194, "highest_NQR_line_MHz": 0.146}, "H16": {"Vzz_1e21_V_per_m2": 2.87, "asymmetry": 0.09, "isotope": "2H", "quadrupole_coupling_size_MHz": 0.198, "highest_NQR_line_MHz": 0.153}, "H17": {"Vzz_1e21_V_per_m2": 2.68, "asymmetry": 0.04, "isotope": "2H", "quadrupole_coupling_size_MHz": 0.185, "highest_NQR_line_MHz": 0.141}, "H18": {"Vzz_1e21_V_per_m2": 2.72, "asymmetry": 0.02, "isotope": "2H", "quadrupole_coupling_size_MHz": 0.188, "highest_NQR_line_MHz": 0.142}, "H19": {"Vzz_1e21_V_per_m2": 2.69, "asymmetry": 0.03, "isotope": "2H", "quadrupole_coupling_size_MHz": 0.186, "highest_NQR_line_MHz": 0.141}, "H20": {"Vzz_1e21_V_per_m2": 2.69, "asymmetry": 0.03, "isotope": "2H", "quadrupole_coupling_size_MHz": 0.186, "highest_NQR_line_MHz": 0.141}, "S": {"Vzz_1e21_V_per_m2": 17.2, "asymmetry": 0.74, "Vzz_axis": "at 44° to its shortest bond (to C)", "isotope": "33S", "quadrupole_coupling_size_MHz": 28.8, "highest_NQR_line_MHz": 15.7}}}, "structure": {"cell": {"a": 5.073, "b": 10.769, "c": 11.795, "alpha": 107.78, "beta": 98.92, "gamma": 89.99}, "sites": [["C", "2i", 0.0191, 0.3723, 0.1781], ["C", "2i", 0.0329, 0.7661, 0.8659], ["C", "2i", 0.0885, 0.0377, 0.9806], ["C", "2i", 0.1089, 0.1736, 0.0405], ["C", "2i", 0.1932, 0.4159, 0.1196], ["C", "2i", 0.1916, 0.6584, 0.2324], ["C", "2i", 0.2054, 0.9045, 0.3342], ["C", "2i", 0.2069, 0.8444, 0.83], ["C", "2i", 0.2328, 0.1487, 0.4394], ["C", "2i", 0.2333, 0.9763, 0.8864], ["C", "2i", 0.2584, 0.3905, 0.5503], ["C", "2i", 0.2954, 0.5508, 0.1349], ["C", "2i", 0.3091, 0.7919, 0.2415], ["C", "2i", 0.3329, 0.0365, 0.345], ["C", "2i", 0.3623, 0.2815, 0.4539], ["H", "2i", -0.0266, 0.6574, 0.2115], ["H", "2i", -0.0121, 0.9062, 0.3097], ["H", "2i", 0.0154, 0.1517, 0.4154], ["H", "2i", 0.0439, 0.3989, 0.5254], ["H", "2i", 0.0715, 0.5636, 0.7498], ["H", "2i", 0.2393, 0.64, 0.3195], ["H", "2i", 0.2401, 0.8882, 0.4226], ["H", "2i", 0.2667, 0.1298, 0.5266], ["H", "2i", 0.2447, 0.5713, 0.0486], ["H", "2i", 0.2888, 0.37, 0.6365], ["H", "2i", 0.2655, 0.8069, 0.1527], ["H", "2i", 0.2926, 0.0539, 0.2571], ["H", "2i", 0.322, 0.799, 0.7592], ["H", "2i", 0.3253, 0.3016, 0.3673], ["H", "2i", 0.3577, 0.4854, 0.5646], ["H", "2i", 0.3697, 0.036, 0.86], ["H", "2i", 0.5149, 0.555, 0.1535], ["H", "2i", 0.4201, 0.7218, 0.523], ["H", "2i", 0.5279, 0.7929, 0.2633], ["H", "2i", 0.4489, 0.9658, 0.6326], ["S", "2i", 0.3005, 0.2875, 0.0091]], "relaxed_in": "r²SCAN+rVV10", "starting_structure": "a measured one from the Crystallography Open Database"}, "ground_state": {"method": "r²SCAN+rVV10", "program": "dft", "energy_above_hull_meV_per_atom": 72, "magnetic_order": "none"}, "notes_on_the_results": {"notes": ["By Löwdin's projections, S's p orbital along the axis of Vzz holds 0.97 electrons, and the two across it 1.52 each on average. These counts move charge from anions to cations, so they compare only between sites with like neighbours, and to about 0.03 electron. In our tests such counts followed large changes of a gradient, but not always those of about 10%.", "Where the asymmetry is near 1, Vzz's sign and axis say little.", "The remaining notes are on the crystal's structure and ground state.", "Its volume ends 9% smaller than in the measured structure from which it began. The calculation leaves out thermal and zero-point expansion."]}, "run_times": {"this_property": ["r²SCAN+rVV10 single point with electric field gradients (72 atoms, 72 k-points): 22 s on 16 vCPUs (AMD EPYC).", "r²SCAN+rVV10 single point (72 atoms, 72 k-points): 36 s on 16 vCPUs (AMD EPYC).", "Together these used 15 vCPU-minutes."]}}